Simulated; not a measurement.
{"formula": "Pd5SbP", "space_group": "P4/mmm", "property": "plasma frequency and Fermi velocity", "method": {"name": "r²SCAN", "program": "The DFT code and BoltzTraP2 26.3.1", "known_error": "In our tests on 28 metals, its plasma frequencies missed the measured ones by 13% in the median and were mostly too high, most of all in the magnets Fe and FeSn, at 1.7 and 2.6 times the measured."}, "notes": ["BoltzTraP2 interpolated the bands from 192 irreducible k-points. The sums over the Fermi surface are at 300 K, without spin–orbit coupling. The plasma frequency is Drude's, unscreened. All electrons are taken to have one mean free path λ, which isn't calculated. Correlations that make electrons heavier are left out."], "structure": {"cell": {"a": 3.957, "c": 7.058}, "sites": [["Pd", "1a", 0, 0, 0], ["Pd", "4i", 0, 0.5, 0.3016], ["Sb", "1c", 0.5, 0.5, 0], ["P", "1b", 0, 0, 0.5]], "relaxed_in": "r²SCAN", "starting_structure": "a calculated one, made by putting other elements into a structure from the Materials Project or the Crystallography Open Database and relaxing it with the learned potential PET-OMat"}, "values": {"plasma_frequency_eV": 4.57, "rms_fermi_velocity_1e5_m_per_s": 4.45, "resistivity_times_mean_free_path_1e-16_ohm_m2": 12.7}, "ground_state": {"method": "r²SCAN", "program": "dft", "energy_above_hull_meV_per_atom": 8, "magnetic_order": "none"}, "notes_on_the_results": {"notes": ["On their own k-mesh, these sums have 0.64 states per eV and atom at the Fermi level.", "The resistivity times λ is 12.1 × 10⁻¹⁶ Ω m² in the ab plane and 14.0 along c, with a harmonic mean of 12.7."]}, "run_times": {"this_property": ["r²SCAN single point with band energies, 2 runs (7 atoms, 384 k-points): 13 s (bands at 75 k-points) and 24 s (bands at 192 k-points) on 4 vCPUs (AMD EPYC).", "r²SCAN single point with band energies (7 atoms, 384 k-points, bands at 320 k-points): 9 s on 16 vCPUs (AMD EPYC).", "BoltzTraP2, band interpolation and Boltzmann transport, 2 runs (7 atoms, 5 bands): 5 s (192 irreducible k-points) and 6 s (75 irreducible k-points) on 4 vCPUs (AMD EPYC).", "Together these used 5.6 vCPU-minutes."]}}